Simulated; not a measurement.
{"defect": "a dangling bond on C, backed by three Si", "passivant": "B in place of the C", "place": "1.0 Å into the 4H-SiC from interface 2, the C face, (000-1), of 4H-SiC under SiO₂", "stack": "SiO₂ on the polar faces of 4H-SiC", "series": ["one dangling bond's passivants (at H185, a dangling bond on C, backed by three Si) in a stack of SiO₂ on the polar faces of 4H-SiC, by the passivant", "B in place of the C on the dangling bonds in a stack of SiO₂ on the polar faces of 4H-SiC"], "model": "The clean cell has 282 atoms and is 11.1 × 11.1 Å in the plane. It repeats 15 Å of 4H-SiC and 11 Å of amorphous SiO₂, with no vacuum. In the plane the 4H-SiC has r²SCAN's lattice constant (a = 3.078 Å). The film is one small, fully bonded network of about 2.2 g/cm³, which stands in for the glass. Interface 1 has 11 Si–O bonds to the film, with one C adatom on three Si. Interface 2 has eight C–Si and three C–O bonds to the film. The cell is one of 48 networks that were annealed by switching bonds under a model of springs, with eight H atoms on chosen sorts of site. The learned potential PET-MAD relaxed the lowest, and r²SCAN chose among eight for a low energy, a clean gap, a small field in the channel and a usual density. The cell was aged until 47 anneals and pushes with PET-MAD proposed nothing that r²SCAN put 0.01 eV lower. r²SCAN then relaxed its atoms and its period. A real interface has many local structures, and this is only one.", "method": "Plane-wave PAW DFT in our DFT code, with waves that fade out about a cutoff of 510 eV and end at 561, the one k-point (¼, ¼, ¼) and 0.01 eV of Gaussian smearing. The meta-GGA r²SCAN and the screened hybrid HSE06 each relaxed all the atoms, at a fixed lattice. The learned potential PET-MAD, which knows no charge, relaxed 12 starts of the bare defect and 17 with the passivant, and proposed their forms. Rough neutral single points, and then the relaxed states' orbitals, suggested which charges could be stable with the Fermi level between about -1.6 and 4.7 eV on HSE06's scale below. No charge past ±4 was tried, nor past ±2 in a cell that differs from the clean one only by an O atom or an added H. r²SCAN relaxed the likeliest forms, and any that were built by rule, with the charge +1, 0 or −1 when bare and +4, +3, +2, +1, 0, −1 or −2 with the passivant. HSE06 relaxed the lowest of them, and further starts. Each charge's lowest state was then solved again with a free spin and a search for lower electronic states. A charge counts only if it stays at the defect, and its periodic images are removed by this study's own solution of Komsa and Pasquarello's model for layered dielectrics. The single points are only of the charges that HSE06 holds. So small a cell can't show a shallow level. A layer's band edges are calculated apart, in the same functional on a k-mesh, and lined up by the potential at its inner atoms. They are the bulk material's, and lack a thin layer's confinement, though a monolayer's are those of the lone sheet. A crystal's have r²SCAN's shift from spin–orbit coupling, which nothing else has, and a glass's lie in the tails of its bands. No energy has vibrations or temperature.", "known_errors": "Against 10 measured activation energies of H₂'s reaction with dangling bonds and of the H's loss, with zero-point terms, HSE06 was 0.35 eV off on average (16% of their size). That missed our marks, but beat predicting no change between like cases. The others' mean misses were: HISS 0.36 eV (17%), r²SCAN 0.39 eV (18%). At the Si and Ge of a channel, its barriers counted from H₂ in the gas were on average 0.33 eV too low (21%), and its energies to free an H atom 0.48 eV too high (18%). Some of the measured barriers count from H₂ dissolved in the oxide, which could move that first error by 0.1 eV (6%) either way. Those are all in Si, SiGe, SiC or SiO₂, and no other material's, passivant's or step's energy was checked. r²SCAN's anharmonic X–H stretches were on average 2.6% from 12 measured ones, some of them on free surfaces. That failed our check, as it did no better between like cases than predicting no change. Against 10 measured levels of dangling bonds at Si and SiC under SiO₂, HSE06 was 0.58 eV off on average (28% of the gap). That failed our check, as it did no better between like cases than predicting no change. On Si its +1/0 levels were on average 0.31 eV too low (28%), and its 0/−1 levels 0.13 eV too high (12%). On SiC those of a C adatom over a second-layer C, which may not be the measured centre, were 2.01 eV too high (62%). On the hollow site, which was tried afterwards, its +1/0 level was 0.43 eV too low (13%), and its 0/−1 level 0.92 eV too high (28%). Against 46 measured levels of main-group defects in bulk crystals, placed in the middle of such stacks' channels, HSE06 gave a value for 43, and was 0.13 eV off on average (7% of the gap). That missed our marks, but beat predicting no change between like cases. Against 24 measured levels of transition metals placed likewise, HSE06 was 0.18 eV off on average (13% of the gap). That passed our check. Against 9 measured levels in insulators, which are less surely assigned, HSE06 gave a value for 7, and was 0.54 eV off on average (8% of the insulator's calculated gap), mostly too low. That missed our marks, but beat predicting no change between like cases. Against 36 measured valence offsets at insulators, HSE06 was 0.73 eV off on average (36% of their size), mostly too low. That missed our marks, but beat predicting no change between like cases. HSE06's isotropic hyperfine couplings were a median of 22% from 9 measured ones. That missed our marks, but beat predicting no change between like cases. This stack's HSE06 barrier for holes from 4H-SiC into amorphous SiO₂, at its (0001) face, is 0.64 eV (23%) under the median of 4 laboratories' measurements, which span 1.1 eV. This stack's HSE06 barrier for electrons from the valence edge of 4H-SiC into amorphous SiO₂, at its (0001) face, is 0.72 eV (12%) under one laboratory's measurement. A 4×4 k-mesh moved r²SCAN's formation energies of seven defects by up to 0.03 eV (about 1%) in a stack on Si that is 12 Å wide, and a Si vacancy's by 0.18 eV (about 5%) in one of 11 Å. The search for forms had one round unless the method says two, and it can miss a lower one, above all in a glass. After one round, a harder search put some charge over 0.1 eV lower in r²SCAN in 18 of 70 random defects, by 0.55 eV on average (19% of those formation energies) and up to 1.3. After two, a third round did so in 8 of 50 others, by 0.47 eV on average (23% of those formation energies) and up to 1.0. A state with fewer than two unpaired electrons had our DFT code's light search for lower electronic states, and its standard one lowered none of 180 such states. In 139 defects, VASP's r²SCAN levels on the same structures differed by 0.02 eV on average (0.8% of the first layer's HSE06 gap). In 73 cases drawn at random, a wider search from another seed found a passivated form over 0.1 eV lower in r²SCAN for 21, by up to 3.44 eV (74% of its binding energy). In 69 cases, VASP's r²SCAN binding energy on the same structures differed by 0.03 eV on average (0.5%).", "notes": ["At a level outside the gap of 4H-SiC, one of the two charges would in time give its carrier to those bands. It stays at the defect here, since this thin cell's gap is wider or its own atoms hold it."], "conventions": "Edges, levels and orbitals count from each functional's own valence edge of 4H-SiC, where that layer comes nearest to the bare defect. A built-in field makes that edge vary with depth, which moves any energy that changes the charge. A binding energy is what it takes to remove the passivant, and a reaction energy is negative where passivation gives energy off. A solid element has its r²SCAN structure, a dense k-mesh, and no spin unless it's Cr, Mn, Fe, Co or Ni. An energy at an edge or at mid-gap has the Fermi level there in 4H-SiC, and each defect in its lowest held charge. Atoms keep their numbers in the clean stack, added ones follow those, and z runs across the layers. Each near atom is at its periodic image nearest the defect, so a bond may cross the cell's edge. An IAO charge is an atom's charge in our DFT code's intrinsic atomic orbitals.", "band_edges_eV": {"HSE06": {"4H-SiC": {"valence": 0.0, "conduction": 3.13}, "amorphous SiO₂": {"valence": -2.36, "conduction": 5.11}}, "HISS": {"4H-SiC": {"valence": 0.0, "conduction": 3.67}, "amorphous SiO₂": {"valence": -2.67, "conduction": 5.87}}, "TASK": {"4H-SiC": {"valence": 0.0, "conduction": 2.96}, "amorphous SiO₂": {"valence": -2.12, "conduction": 6.38}}, "r²SCAN": {"4H-SiC": {"valence": 0.0, "conduction": 2.6}, "amorphous SiO₂": {"valence": -1.92, "conduction": 4.44}}, "G₀W₀ from HSE06, in the bulk crystal, on HSE06's scale, with no like correction to the defect's levels": {"known_error": "G₀W₀'s edges aren't shown to be better than the hybrids'. It has no vertex terms or vibrations, its gap of Si is 1.41 eV, or 26% over the 1.12 measured at room temperature, and a start from r²SCAN made seven crystals' gaps 6 to 15% narrower.", "4H-SiC": {"valence": -0.68, "conduction": 3.01}}}, "reaction_energy_at_mid-gap_eV": {"exchanging atoms with α-rhombohedral B and graphite": {"HSE06": 0.97, "HISS": 1.02, "r²SCAN": 1.09}}, "effect on the gap of 4H-SiC": {"bare, it has a deep level in the gap; with the passivant, it has a deep level in the gap": ["HSE06", "HISS", "TASK", "r²SCAN"]}, "lowest_held_charges_as_the_Fermi_level_rises_through_that_gap": {"bare": {"HSE06": ["0", "−1"], "HISS": ["0", "−1"], "TASK": ["0", "−1"], "r²SCAN": ["0", "−1"]}, "passivated": {"HSE06": ["+1", "0", "−1"], "HISS": ["+1", "0", "−1"], "TASK": ["+1", "0", "−1"], "r²SCAN": ["+1", "0", "−1"]}}, "charge_transition_levels_eV": {"bare": {"+1/0": {"HSE06": -0.19, "HISS": -0.16, "TASK": -0.34}, "0/−1": {"HSE06": 1.77, "HISS": 2.2, "TASK": 1.34, "r²SCAN": 1.37}}, "passivated": {"+1/0": {"HSE06": 0.07, "HISS": 0.1, "TASK": 0.0, "r²SCAN": 0.01}, "0/−1": {"HSE06": 2.22, "HISS": 2.59, "TASK": 1.89, "r²SCAN": 1.7}, "−1/−2": {"HSE06": 3.73, "HISS": 4.3, "TASK": 3.45, "r²SCAN": 3.27}}}, "agreement_of_the_functionals": {"all_give_the_reaction_with_the_elements_one_sign": true}, "bare_at_mid-gap_in_HSE06": [{"charge": "0", "net_spin_moment_mu_B": 1, "atoms": [{"atom": "C4", "bonds_angstrom": {"Si30": 1.839, "Si18": 1.84, "Si21": 1.845}, "bond_angles_degrees": [113.6, 115.2, 115.6], "iao_charge": -0.83, "iao_charge_in_the_clean_stack": -0.99}], "largest_move_of_a_host_atom_angstrom": {"within 5 Å": 0.15, "beyond": 0.01}, "hirshfeld_spins": {"C4": 0.6}, "hyperfine_couplings_MHz": [{"atom": "C4", "isotope": "C-13", "isotropic": 101.3, "principal_values": [36.4, 36.4, 231.0]}, {"atom": "Si21", "isotope": "Si-29", "isotropic": 32.5, "principal_values": [31.5, 31.8, 34.3]}, {"atom": "Si18", "isotope": "Si-29", "isotropic": 31.4, "principal_values": [30.0, 30.7, 33.3]}, {"atom": "Si30", "isotope": "Si-29", "isotropic": 31.4, "principal_values": [29.9, 30.9, 33.2]}], "localised_orbitals": [{"eV": 2.23, "spin": "down", "filling": 0.0, "share_on_the_near_atoms": 0.86, "largest_shares": {"C4": 0.56}}], "included_correction_for_periodic_images_eV": 0.0}], "passivated_in_HSE06": [{"charge": "+1", "net_spin_moment_mu_B": 1, "atoms": [{"atom": "B283", "bonds_angstrom": {"Si21": 1.927, "Si18": 1.943, "Si30": 1.979}, "bond_angles_degrees": [110.7, 116.1, 119.6], "iao_charge": -0.45}], "new_bonds_angstrom": {"Si18–B283": 1.94, "Si21–B283": 1.93, "Si30–B283": 1.98}, "largest_move_of_a_host_atom_angstrom": {"within 5 Å": 0.15, "beyond": 0.03}, "hirshfeld_spins": {"B283": 0.17, "C3": 0.14, "Si30": 0.07, "O256": 0.07}, "hyperfine_couplings_MHz": [{"atom": "C3", "isotope": "C-13", "isotropic": 17.8, "principal_values": [-3.3, -2.1, 58.9]}, {"atom": "Si18", "isotope": "Si-29", "isotropic": 42.5, "principal_values": [19.9, 51.9, 55.6]}, {"atom": "B283", "isotope": "B-11", "isotropic": 7.0, "principal_values": [-11.9, -10.4, 43.4]}, {"atom": "O256", "isotope": "O-17", "isotropic": -9.4, "principal_values": [-33.2, 2.4, 2.7]}], "localised_orbitals": [{"eV": 0.17, "spin": "down", "filling": 0.0, "share_on_the_near_atoms": 0.65, "largest_shares": {"B283": 0.18, "C3": 0.14, "Si30": 0.06, "O256": 0.06}}, {"eV": 1.83, "spin": "up", "filling": 0.0, "share_on_the_near_atoms": 0.84, "largest_shares": {"B283": 0.55}}, {"eV": 1.94, "spin": "down", "filling": 0.0, "share_on_the_near_atoms": 0.83, "largest_shares": {"B283": 0.55}}], "included_correction_for_periodic_images_eV": 0.1}, {"charge": "0", "net_spin_moment_mu_B": 0, "atoms": [{"atom": "B283", "bonds_angstrom": {"Si18": 1.918, "Si30": 1.918, "Si21": 1.923}, "bond_angles_degrees": [114.5, 116.1, 116.4], "iao_charge": -0.56}], "new_bonds_angstrom": {"Si18–B283": 1.92, "Si21–B283": 1.92, "Si30–B283": 1.92}, "largest_move_of_a_host_atom_angstrom": {"within 5 Å": 0.11, "beyond": 0.02}, "localised_orbitals": [{"eV": 2.63, "spin": "both", "filling": 0.0, "share_on_the_near_atoms": 0.82, "largest_shares": {"B283": 0.53}}], "included_correction_for_periodic_images_eV": 0.0, "near_atoms_angstrom": {"B283": [0.0, 0.0, 0.0], "Si18": [-0.43, -1.81, 0.46], "Si30": [-1.38, 1.27, 0.4], "Si21": [1.81, 0.55, 0.36], "C36": [1.73, 0.51, 2.26], "C45": [-1.29, 1.24, 2.29], "C33": [-0.41, -1.73, 2.32], "C1": [-0.88, 2.95, -0.2], "C14": [-2.13, -2.26, -0.17], "C8": [3.03, -0.68, -0.35], "C3": [0.8, -3.04, -0.26], "C15": [-3.06, 0.75, -0.27], "C11": [2.16, 2.3, -0.21], "O271": [-1.9, -2.15, -1.59], "Si51": [1.31, -1.22, 2.87], "Si59": [-1.7, -0.49, 2.9], "Si52": [0.43, 1.73, 2.9]}}, {"charge": "−1", "net_spin_moment_mu_B": 1, "atoms": [{"atom": "B283", "bonds_angstrom": {"Si18": 1.897, "Si30": 1.897, "Si21": 1.899}, "bond_angles_degrees": [108.2, 109.8, 110.1], "iao_charge": -0.94}], "new_bonds_angstrom": {"Si18–B283": 1.9, "Si21–B283": 1.9, "Si30–B283": 1.9}, "largest_move_of_a_host_atom_angstrom": {"within 5 Å": 0.11, "beyond": 0.04}, "hirshfeld_spins": {"B283": 0.49, "Si21": 0.08, "Si18": 0.08, "Si30": 0.07}, "hyperfine_couplings_MHz": [{"atom": "B283", "isotope": "B-11", "isotropic": 156.5, "principal_values": [125.2, 125.4, 219.0]}, {"atom": "Si18", "isotope": "Si-29", "isotropic": 35.3, "principal_values": [30.8, 36.0, 39.0]}, {"atom": "Si21", "isotope": "Si-29", "isotropic": 31.6, "principal_values": [27.6, 32.0, 35.3]}, {"atom": "Si30", "isotope": "Si-29", "isotropic": 29.5, "principal_values": [25.2, 30.0, 33.1]}], "localised_orbitals": [{"eV": 0.7, "spin": "down", "filling": 1.0, "share_on_the_near_atoms": 0.75, "largest_shares": {"B283": 0.24, "C14": 0.1, "Si21": 0.09, "Si18": 0.08}}, {"eV": 0.78, "spin": "up", "filling": 1.0, "share_on_the_near_atoms": 0.68, "largest_shares": {"B283": 0.19, "C3": 0.1, "Si30": 0.08, "C1": 0.05}}, {"eV": 0.9, "spin": "down", "filling": 1.0, "share_on_the_near_atoms": 0.72, "largest_shares": {"B283": 0.22, "Si30": 0.1, "C3": 0.09, "Si18": 0.05}}, {"eV": 1.91, "spin": "up", "filling": 1.0, "share_on_the_near_atoms": 0.88, "largest_shares": {"B283": 0.55}}, {"eV": 4.05, "spin": "down", "filling": 0.0, "share_on_the_near_atoms": 0.42, "largest_shares": {"B283": 0.21, "Si21": 0.04}}], "included_correction_for_periodic_images_eV": 0.12}, {"charge": "−2", "net_spin_moment_mu_B": 0, "atoms": [{"atom": "B283", "bonds_angstrom": {"Si21": 1.875, "Si30": 1.876, "Si18": 1.879}, "bond_angles_degrees": [102.8, 104.5, 104.9], "iao_charge": -1.22}], "new_bonds_angstrom": {"Si18–B283": 1.88, "Si21–B283": 1.88, "Si30–B283": 1.88}, "largest_move_of_a_host_atom_angstrom": {"within 5 Å": 0.23, "beyond": 0.08}, "localised_orbitals": [{"eV": 1.44, "spin": "both", "filling": 1.0, "share_on_the_near_atoms": 0.8, "largest_shares": {"B283": 0.26, "Si21": 0.11, "C14": 0.1, "Si18": 0.1}}, {"eV": 1.62, "spin": "both", "filling": 1.0, "share_on_the_near_atoms": 0.77, "largest_shares": {"B283": 0.25, "Si30": 0.12, "C3": 0.09, "Si18": 0.06}}, {"eV": 3.35, "spin": "both", "filling": 1.0, "share_on_the_near_atoms": 0.84, "largest_shares": {"B283": 0.47}}], "included_correction_for_periodic_images_eV": 0.46}], "charges_tried_and_not_held_with_the_passivant": {"HSE06": {"+2": "a hole lay in the stack's own filled states, wholly or in part"}, "r²SCAN": {"+4": "a hole lay in the stack's own filled states, wholly or in part", "+3": "a hole lay in the stack's own filled states, wholly or in part", "+2": "a hole lay in the stack's own filled states, wholly or in part"}}, "run_times": ["r²SCAN relaxation in our DFT code, 4 runs (281 to 282 atoms): 48 to 110 s each on 16 vCPUs (AMD EPYC).", "search of the defect's forms with the learned potential PET-MAD, 2 runs (281 atoms): 245 to 330 s each on 16 vCPUs (AMD EPYC).", "r²SCAN single point with a search for lower states in our DFT code, 4 runs (281 to 282 atoms): 83 to 288 s each on 16 vCPUs (AMD EPYC).", "r²SCAN rough single points on the proposed forms in our DFT code, 3 runs (281 atoms): 26 to 95 s each on 16 vCPUs (AMD EPYC).", "HSE06 relaxation in our DFT code (282 atoms): 221 s on 16 vCPUs (AMD EPYC).", "HSE06 single point with a search for lower states in our DFT code, 4 runs (281 to 282 atoms): 29 to 37 s each on one H200.", "HSE06 relaxation in our DFT code, 3 runs (281 atoms): 14 to 25 s each on one H200.", "HISS single point with a search for lower states in our DFT code, 4 runs (281 to 282 atoms): 48 to 66 s each on one H200.", "TASK single point with a search for lower states in our DFT code, 4 runs (281 to 282 atoms): 84 to 507 s each on 16 vCPUs (AMD EPYC).", "r²SCAN relaxation in our DFT code, 14 runs (281 atoms): 11 to 19 s each on one H100.", "r²SCAN single point with a search for lower states in our DFT code, 4 runs (281 atoms): 12 to 15 s each on one H100.", "HSE06 relaxation in our DFT code, 5 runs (281 atoms): 15 to 30 s each on one H100.", "HSE06 single point with a search for lower states in our DFT code, 4 runs (281 atoms): 31 to 38 s each on one H100.", "HISS single point with a search for lower states in our DFT code, 4 runs (281 atoms): 47 to 50 s each on one H100.", "TASK single point with a search for lower states in our DFT code, 4 runs (281 atoms): 11 to 14 s each on one H100."]}